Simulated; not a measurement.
{"formula": "KSn2(AsO4)3", "space_group": "R-3c", "property": "refractive index and optical absorption", "method": {"name": "r²SCAN by independent particles, moved to HSE06's gap, without excitons, local fields, phonons or spin–orbit coupling", "program": "dft", "known_error": "In our tests on 54 crystals with direct gaps over 1.2 eV, it missed the refractive index measured below the gap by 3% on average, while Abbe numbers were about a quarter too high, and absorption near the edge was often only half the measured."}, "notes": ["The remaining notes are on the crystal's structure and ground state.", "The gap in r²SCAN is typically 20 to 30% too narrow, by our tests."], "caution": "The crystal's structure or ground state is in some doubt; see the notes after the results.", "structure": {"cell": {"a": 8.87, "c": 24.298}, "sites": [["K", "6b", 0, 0, 0], ["Sn", "12c", 0, 0, 0.1491], ["As", "18e", 0.2828, 0, 0.25], ["O", "36f", 0.0323, 0.1895, 0.905], ["O", "36f", 0.0637, 0.2157, 0.1945]], "relaxed_in": "r²SCAN", "starting_structure": "a calculated one from the Materials Cloud three-dimensional crystals database, as copied in the data set Massive Atomic Diversity"}, "values": {"refractive_index_at_long_wavelengths": 1.68, "electronic_permittivity": 2.81, "refractive_index_at_589_nm": 1.7, "refractive_index_at_589_nm_by_polarisation": {"across c": 1.69, "along c": 1.71}, "birefringence_at_long_wavelengths": 0.017, "birefringence_at_589_nm": 0.017, "abbe_number": 44, "onset_of_direct_absorption_at_1_per_μm_eV": 5.24, "onset_above_band_gap_eV": 1.07, "onset_of_direct_absorption_at_10_per_μm_eV": 5.84, "direct_absorption_at_589_nm_per_μm": 0, "efficiency_of_an_ideal_solar_cell_0.5_μm_thick_by_direct_absorption_percent": 0.0}, "ground_state": {"method": "r²SCAN", "program": "dft", "energy_above_hull_meV_per_atom": 13, "magnetic_order": "none"}, "notes_on_the_results": {"notes": ["Every transition is moved up by 1.17 eV, which makes the least direct gap 4.17 eV, as in HSE06. That is also its band gap.", "The transition across r²SCAN's least direct gap, at Γ, is forbidden or nearly so: its Kane energy 2|p|²/m is under 0.01 eV. The first transition at that point whose mean Kane energy is 1 eV or more lies 1.09 eV higher.", "Direct absorption that is under 1 per μm, but can still matter in a thick piece, begins at the least direct gap of 4.17 eV.", "Some polarisation reaches 1 per μm at 5.23 eV, and at 5.38 eV all of them do, a spread of 0.15 eV. By axis, it is first reached at 5.23 eV across c and 5.38 eV along c.", "Up to 11 eV, the mean ε₂, smoothed by 0.1 eV, has peaks of 1.9 at 7.0 eV and 1.8 at 8.7 eV.", "The onsets share the error of HSE06's gap. In our tests on crystals other than halides to which it gave 4 to 6 eV, HSE06 missed 14 measured band gaps by 0.4 eV on average, nearly always too narrow, and 28 edges of absorption by as much, either way.", "The remaining notes are on the crystal's structure and ground state.", "The crystal lies 13 meV per atom above another structure of this formula, one built by analogy with a form of KSn₂P₃O₁₂, in space group R-3."]}, "run_times": {"this_property": ["HSE06 single point with band energies (36 atoms, 16 k-points, bands at 2 k-points): 49 s on 16 vCPUs (AMD EPYC).", "r²SCAN single point with independent-particle optics (36 atoms, 50 k-points, 269 bands, k·p interpolation between the k-points): 2.5 min on 4 vCPUs (AMD EPYC).", "r²SCAN single point with independent-particle optics (36 atoms, 50 k-points, 1 k-point for the optics, 58 empty bands): 18 s on 16 vCPUs (AMD EPYC).", "Together these used 28 vCPU-minutes."]}}